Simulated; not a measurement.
{"formula": "MgMnSi2O6", "space_group": "C2/c", "property": "phonon spectrum", "method": {"name": "harmonic phonons by finite displacements in r²SCAN+U", "program": "The DFT code for the forces and phonopy 4.13 for the interpolation, with our own scripts for the force constants and sums", "known_error": "In our tests of r²SCAN on magnetic insulators, mostly with a U, the highest optical frequency at Γ, without any longitudinal shift, was typically 1% from the measured one and at worst 35% (17 crystals), and the entropy, which lacks the spins' part, up to 22% too low (4)."}, "notes": ["The force constants are from frozen waves at 6 distinct wavevectors, on a superlattice that is at least 10 Å across.", "The LO–TO splitting is from Born charges and ε∞ found by perturbation theory with PBEsol+U, on the crystal as relaxed in PBEsol+U, with a U of 3.9 eV on Mn, so the longitudinal modes and the highest frequency are less sure than the rest.", "The optical frequencies at Γ are without the shift of the longitudinal modes.", "The sums over the modes are given whether or not the crystal survives to each temperature, and leave out anharmonicity, thermal expansion and the spins' part.", "An instability between the calculated wavevectors could be missed, as could a weak one to a uniform strain.", "The Debye temperature is that of a Debye spectrum with the same mean frequency, and can lie far from the usual one, which rests on the sound waves.", "The dispersion's lines are in the reciprocal axes of the conventional cell, and run from Γ up to the wave that doubles the primitive cell. A point with * is interpolated, which is least sure for the lowest branches, and can make a real mode imaginary. At ζ = 0 the longitudinal modes have their shift for that direction.", "Wavevectors q are in the reciprocal axes of the conventional cell.", "The remaining notes are on the crystal's structure and ground state.", "In our tests on oxides of divalent Mn or Ni, the gap in r²SCAN with a U was mostly too narrow, by up to 1.8 eV.", "r²SCAN+U can choose the wrong magnetic order, or give one to a crystal that really has none."], "structure": {"cell": {"a": 10.208, "b": 8.99, "c": 5.394, "beta": 112.45}, "sites": [["Mg", "4e", 0, 0.2588, 0.25], ["Mn", "4e", 0, 0.8977, 0.25], ["Si", "8f", 0.2065, 0.4125, 0.6916], ["O", "8f", 0.1193, 0.2608, 0.6426], ["O", "8f", 0.1225, 0.0979, 0.1764], ["O", "8f", 0.1542, 0.5261, 0.8768]], "relaxed_in": "r²SCAN+U (U = 1.7 eV on Mn)", "starting_structure": "a calculated one from the Materials Project"}, "values": {"has_imaginary_modes": false, "highest_frequency_cm-1": 1140, "optical_frequencies_at_gamma_cm-1": [104, 114, 130, 139, 157, 162, 166, 179, 183, 196, 232, 238, 243, 244, 247, 265, 283, 296, 299, 300, 314, 318, 319, 333, 337, 382, 393, 395, 396, 421, 458, 463, 470, 477, 492, 492, 501, 517, 539, 546, 569, 614, 649, 723, 741, 881, 884, 934, 936, 940, 992, 998, 1011, 1021, 1025, 1030, 1054], "highest_longitudinal_frequency_at_gamma_cm-1": 1123, "frequencies_at_zone_boundary_cm-1": {"q = (1, 0, 0)": [47, 95, 111, 122, 129, 139, 144, 155, 158, 158, 171, 172, 201, 203, 229, 238, 239, 264, 269, 278, 284, 298, 305, 320, 327, 344, 350, 354, 375, 383, 412, 435, 440, 443, 459, 460, 490, 492, 510, 517, 524, 525, 539, 540, 627, 644, 711, 753, 899, 914, 933, 936, 943, 991, 998, 1011, 1014, 1024, 1036, 1140], "q = (1/2, 1/2, 1/2)": [73, 101, 110, 139, 150, 150, 166, 168, 170, 177, 187, 193, 206, 233, 240, 248, 251, 262, 279, 279, 291, 291, 307, 312, 323, 326, 332, 343, 364, 400, 404, 406, 422, 426, 440, 441, 470, 488, 519, 530, 543, 552, 558, 559, 652, 665, 687, 690, 897, 907, 930, 933, 981, 998, 1010, 1017, 1033, 1034, 1054, 1072], "q = (1/2, 1/2, 0)": [76, 84, 88, 108, 113, 127, 151, 151, 167, 179, 183, 193, 194, 195, 223, 227, 246, 248, 273, 279, 286, 296, 315, 323, 328, 330, 332, 354, 372, 388, 412, 414, 442, 445, 468, 470, 480, 501, 504, 504, 519, 529, 547, 563, 620, 647, 718, 748, 892, 896, 935, 935, 963, 979, 1007, 1011, 1019, 1024, 1047, 1126], "q = (1, 0, 1/2)": [86, 86, 127, 127, 146, 146, 163, 163, 180, 180, 199, 199, 208, 208, 235, 235, 264, 264, 288, 288, 291, 291, 307, 307, 326, 326, 340, 340, 390, 390, 406, 406, 429, 429, 450, 450, 464, 464, 521, 521, 551, 551, 558, 558, 646, 646, 691, 691, 906, 906, 924, 924, 991, 991, 1019, 1019, 1032, 1032, 1067, 1067], "q = (0, 0, 1/2)": [102, 102, 110, 110, 132, 132, 171, 171, 186, 186, 207, 207, 227, 227, 231, 231, 250, 250, 281, 281, 290, 290, 294, 294, 321, 321, 340, 340, 368, 368, 409, 409, 431, 431, 436, 436, 480, 480, 531, 531, 538, 538, 575, 575, 660, 660, 688, 688, 906, 906, 929, 929, 986, 986, 1017, 1017, 1038, 1038, 1054, 1054]}, "dispersion_cm-1": {"(ζ, 0, 0)": {"ζ = 0": [0, 0, 0, 104, 114, 130, 140, 157, 162, 166, 179, 187, 196, 238, 240, 243, 244, 247, 265, 283, 299, 300, 312, 318, 319, 333, 337, 349, 382, 393, 396, 417, 421, 458, 463, 470, 477, 492, 492, 501, 517, 546, 546, 569, 626, 649, 723, 741, 881, 884, 934, 936, 984, 992, 998, 1011, 1021, 1025, 1054, 1110], "ζ = 1/2*": [55, 64, 105, 119, 126, 126, 134, 151, 155, 163, 176, 177, 209, 220, 233, 239, 242, 243, 265, 266, 290, 292, 316, 316, 334, 340, 345, 364, 367, 393, 403, 424, 436, 445, 462, 464, 487, 495, 503, 506, 508, 531, 550, 559, 628, 647, 716, 749, 891, 895, 935, 935, 962, 996, 997, 1008, 1019, 1021, 1049, 1127], "ζ = 1": [47, 95, 111, 122, 129, 139, 144, 155, 158, 158, 171, 172, 201, 203, 229, 238, 239, 264, 269, 278, 284, 298, 305, 320, 327, 344, 350, 354, 375, 383, 412, 435, 440, 443, 459, 460, 490, 492, 510, 517, 524, 525, 539, 540, 627, 644, 711, 753, 899, 914, 933, 936, 943, 991, 998, 1011, 1014, 1024, 1036, 1140]}, "(0, ζ, 0)": {"ζ = 0": [0, 0, 0, 104, 114, 130, 139, 157, 162, 179, 183, 187, 196, 232, 238, 243, 244, 247, 283, 296, 299, 300, 303, 314, 319, 321, 333, 337, 382, 393, 395, 412, 421, 458, 464, 470, 492, 492, 501, 517, 527, 539, 546, 569, 614, 649, 723, 741, 881, 910, 934, 935, 940, 992, 1011, 1016, 1021, 1025, 1030, 1123], "ζ = 1/2*": [61, 77, 104, 107, 114, 124, 143, 157, 160, 168, 179, 184, 189, 205, 223, 235, 248, 270, 272, 284, 292, 298, 310, 322, 325, 327, 339, 341, 379, 390, 401, 425, 426, 457, 466, 470, 480, 489, 514, 514, 531, 536, 536, 550, 620, 648, 718, 748, 889, 912, 934, 935, 940, 994, 1005, 1015, 1018, 1026, 1029, 1130], "ζ = 1": [47, 95, 111, 122, 129, 139, 144, 155, 158, 158, 171, 172, 201, 203, 229, 238, 239, 264, 269, 278, 284, 298, 305, 320, 327, 344, 350, 354, 375, 383, 412, 435, 440, 443, 459, 460, 490, 492, 510, 517, 524, 525, 539, 540, 627, 644, 711, 753, 899, 914, 933, 936, 943, 991, 998, 1011, 1014, 1024, 1036, 1140]}, "(0, 0, ζ)": {"ζ = 0": [0, 0, 0, 104, 114, 130, 139, 157, 162, 166, 179, 184, 196, 237, 238, 243, 245, 247, 265, 283, 299, 300, 300, 316, 318, 319, 333, 337, 382, 393, 395, 396, 436, 458, 463, 470, 477, 492, 492, 517, 528, 546, 569, 577, 648, 649, 723, 741, 881, 884, 934, 940, 992, 998, 1003, 1011, 1021, 1025, 1054, 1074], "ζ = 1/4*": [64, 68, 103, 125, 130, 141, 161, 165, 174, 184, 191, 201, 202, 211, 215, 230, 239, 249, 256, 282, 288, 291, 308, 318, 323, 330, 330, 348, 372, 388, 401, 410, 428, 432, 451, 463, 474, 490, 518, 524, 539, 545, 549, 583, 637, 661, 702, 727, 890, 899, 921, 954, 975, 997, 1009, 1012, 1029, 1035, 1050, 1069], "ζ = 1/2": [102, 102, 110, 110, 132, 132, 171, 171, 186, 186, 207, 207, 227, 227, 231, 231, 250, 250, 281, 281, 290, 290, 294, 294, 321, 321, 340, 340, 368, 368, 409, 409, 431, 431, 436, 436, 480, 480, 531, 531, 538, 538, 575, 575, 660, 660, 688, 688, 906, 906, 929, 929, 986, 986, 1017, 1017, 1038, 1038, 1054, 1054]}}, "density_of_states": {"bin_width_cm-1": 100, "percent_of_modes": [3, 17, 16, 14, 13, 10, 4, 2, 2, 8, 9, 1]}, "mean_frequency_cm-1": 472, "mean_frequency_by_element_cm-1": {"Mg": 310, "Mn": 200, "Si": 589, "O": 505}, "debye_temperature_of_the_mean_frequency_K": 905, "widest_gap_cm-1": 128, "branch_groups": [{"branches": 44, "range_cm-1": [0, 589], "kinetic_energy_percent": {"O": 58, "Si": 15, "Mn": 14, "Mg": 13}}, {"branches": 4, "range_cm-1": [607, 753], "kinetic_energy_percent": {"Si": 52, "O": 46}}, {"branches": 12, "range_cm-1": [881, 1140], "kinetic_energy_percent": {"O": 70, "Si": 29}}], "zero_point_energy_meV_per_atom": 87.7, "vibrational_free_energy_meV_per_atom": {"50 K": 88, "100 K": 87, "200 K": 80, "298 K": 67, "600 K": -4, "1000 K": -151}, "vibrational_entropy_J_per_K_mol_atoms": {"50 K": 0.7, "100 K": 3.2, "200 K": 9.6, "298 K": 15.5, "600 K": 29.1, "1000 K": 40.8}, "isochoric_heat_capacity_J_per_K_mol_atoms": {"50 K": 1.8, "100 K": 6.0, "200 K": 12.7, "298 K": 16.6, "600 K": 21.8, "1000 K": 23.7}, "isochoric_specific_heat_at_298_K_J_per_g_K": 0.718, "mean_on_site_force_constant_N_per_m": {"Mg": 168, "Mn": 157, "Si": 737, "O": 325}, "rms_displacement_along_one_axis_at_298_K_Å": {"Mg": 0.089, "Mn": 0.078, "Si": 0.069, "O": 0.09}, "rms_displacement_along_one_axis_at_0_K_Å": {"Mg": 0.054, "Mn": 0.043, "Si": 0.041, "O": 0.057}, "rms_displacement_by_axis_at_298_K_Å": {"Mg": {"a": 0.099, "b": 0.095, "c": 0.076}, "Mn": {"a": 0.082, "b": 0.081, "c": 0.07}, "Si": {"a": 0.066, "b": 0.078, "c": 0.064}, "O": {"a": 0.088, "b": 0.1, "c": 0.082}}}, "ground_state": {"method": "r²SCAN+U", "program": "dft", "energy_above_hull_meV_per_atom": 33, "magnetic_order": "antiferromagnetic"}, "notes_on_the_results": {"notes": ["The zone's boundary is listed only where a wave doubles the cell. The softest mode there has 61% of its kinetic energy on O, 24% on Si and 15% on Mg. O moves furthest.", "The forces are those of its calculated antiferromagnetic order at 0 K.", "The remaining notes are on the crystal's structure and ground state.", "The crystal lies 33 meV per atom above another structure of this formula, one from the Materials Project in space group Pbca."]}, "run_times": {"this_property": ["r²SCAN+U single point, 83 runs (spin-polarised): from 23 s (20 atoms, 64 k-points) to 8.0 min (40 atoms, 32 k-points) on 4 vCPUs, summing to 2.5 h.", "r²SCAN+U single point, 45 runs (spin-polarised): from 7 s (20 atoms, 64 k-points) to 2.0 min (40 atoms, 32 k-points) on 16 vCPUs, summing to 25 min.", "r²SCAN+U single point, 11 runs (40 atoms, 32 k-points, spin-polarised): 4 s each on one H100 GPU, summing to 42 s.", "PBEsol+U single point, 2 runs (20 atoms, spin-polarised): 20 s (45 k-points) and 88 s (175 k-points) on 4 vCPUs (Intel Xeon).", "PBEsol+U relaxation (20 atoms, 45 k-points, spin-polarised, 7 steps): 42 s on 4 vCPUs (Intel Xeon 6975P-C).", "PBEsol+U single point with band energies, 2 runs (20 atoms, 175 k-points, spin-polarised): 58 s (bands at 79 k-points) and 2.0 min (bands at 23 k-points) on 4 vCPUs.", "PBEsol+U DFPT permittivity and Born charges with their ground state (20 atoms, 45 k-points, 96-point k-mesh for the field's response in a reduced basis, spin-polarised): 69 s on one H100 GPU.", "phonopy, phonon spectrum and thermal properties from given force constants (20 atoms): 17 s on 4 vCPUs (Intel Xeon).", "phonopy, phonon density of states from given force constants (20 atoms): 6 s on 4 vCPUs (Intel Xeon).", "phonopy, phonon dispersion from given force constants (20 atoms): 2 s on 4 vCPUs (AMD EPYC).", "Together these used 17 vCPU-hours and 1.8 min of an H100."]}}